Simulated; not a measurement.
{"formula": "Rb2LiInBi2", "space_group": "Ibam", "property": "orbital make-up of the electronic states", "method": {"name": "r²SCAN+rVV10, with Löwdin's projections of the states", "program": "our DFT code", "known_error": "In our tests on 61 crystals, our DFT code and VASP agreed within 0.05 eV on a centre and 1 point on a share nine times in ten, but another choice of orbitals often changes a share by 10 to 60% of itself, and typically moves a centre by 0.1 eV, or by 0.3 for an early metal's d and 0.7 for a metal's p."}, "notes": ["Our DFT code projects the states on free atoms' orbitals, made orthogonal by Löwdin's method, and our own script averages over energy, so counts and shares are approximate.", "A shell's centre is the mean energy of the middle 80% of its filled states, over all its element's atoms, and its marks are the means around their 10% and 90% points. Its count includes its share of the bonds, so a formally empty shell has one too.", "Energies are from the valence-band top, and states are counted down to −17 eV. A shell may have gaps between its marks, so its centre is a mean and needn't be a level. Weight in a distant band can pull a mark far out, and the centre too.", "The shares of the highest filled and the lowest empty state are means over any states that are degenerate with them. Those within 0.3 eV can differ, since a flatter band nearby can outweigh that state.", "The rest of the states lies in shells that aren't named, such as most elements' outer s, or in no orbital, as between the atoms. At the lowest empty state it is so large that the named shells are a poor description. Most metals' empty p shells aren't projected on, so their neighbours' counts and shares take in part of that weight.", "These states are calculated without spin–orbit coupling, which would split Bi 6p, In 5p and Rb 4p, and could mix or swap the make-up of the band edges.", "The remaining notes are on the crystal's structure and ground state.", "Without spin–orbit coupling, the gap in r²SCAN+rVV10 of a compound of Pb, Bi or Po can be far wider than the real one, as it is in PbTe and Bi₂Te₃.", "With spin–orbit coupling a gap in r²SCAN+rVV10 is usually too narrow, so it needn't be nearer the real one than the gap without."], "structure": {"cell": {"a": 7.048, "b": 16.881, "c": 7.156}, "sites": [["Rb", "8j", 0.2436, 0.1699, 0], ["Li", "4a", 0, 0, 0.25], ["In", "4b", 0.5, 0, 0.25], ["Bi", "8j", 0.2435, 0.4012, 0]], "relaxed_in": "r²SCAN+rVV10", "starting_structure": "a calculated one from the Alexandria database"}, "values": {"filled_shells": {"Rb 4p": {"electrons_per_atom": 6.0, "centre_eV": -12.3, "lower_mark_eV": -12.4, "upper_mark_eV": -12.2}, "In 5s": {"electrons_per_atom": 1.2, "centre_eV": -5.42, "lower_mark_eV": -9.4, "upper_mark_eV": -4.7}, "In 5p": {"electrons_per_atom": 1.9, "centre_eV": null, "lower_mark_eV": null, "upper_mark_eV": -1.4}, "Bi 6s": {"electrons_per_atom": 1.7, "centre_eV": -10.31, "lower_mark_eV": -11.1, "upper_mark_eV": -7.9}, "Bi 6p": {"electrons_per_atom": 4.1, "centre_eV": -1.52, "lower_mark_eV": -4.0, "upper_mark_eV": -0.5}}, "shares_within_0.3_eV_of_the_valence_band_top_percent": {"Bi 6p": 94, "In 5p": 2, "the rest": 4}, "shares_within_0.3_eV_of_the_conduction_band_bottom_percent": {"Bi 6p": 39, "In 5s": 32, "In 5p": 3, "Bi 6s": 2, "the rest": 25}, "shares_of_the_highest_filled_state_percent": {"Bi 6p": 97, "the rest": 3}, "shares_of_the_lowest_empty_state_percent": {"Bi 6s": 24, "Bi 6p": 15, "In 5s": 6, "the rest": 55}}, "ground_state": {"method": "r²SCAN+rVV10", "program": "our DFT code", "energy_above_hull_meV_per_atom": 0, "magnetic_order": "none"}, "notes_on_the_results": {"notes": ["Part of In 5p lies far down, among the s bands, which pull its lower mark down to −10.5 eV, and can pull its centre too, which comes out at −3.61 eV, so neither is given as a value.", "The highest energy at which Rb 4p holds most of the states is −12.16 eV, and the next band begins 1.10 eV above that."]}, "run_times": {"this_property": ["Our DFT code, r²SCAN+rVV10 single point with density of states (12 atoms, 5×5×5 k-mesh, 9×9×9 k-mesh for the density of states): 58 s on 16 vCPUs (Intel Xeon)."]}}